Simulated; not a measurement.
{"material": "ZnO with Ca on 8.33% of the cation sites, as a (0001) film at -3% biaxial strain", "wanted": "its permittivity, stiffness and piezoelectric constants", "series": ["ZnO with 4 X on cation sites, in a cell of 48 formula units, as a film at -3% strain: the element X changes", "ZnO with 4 Ca on cation sites, in a cell of 48 formula units, as a film: the strain changes", "ZnO with n Ca on cation sites, in a cell of 48 formula units, as a film at -3% strain: the number n changes"], "method": "Plane-wave PAW DFT in our DFT code, at 0 K, in a neutral periodic cell of 48 formula units, Zn44Ca4O48, with a smooth cutoff centred at 570 eV (510 in HSE06). Structures were searched with the learned potential PET-MAD, and relaxed on the forces of r²SCAN+rVV10. The cations are in one fixed quasi-random arrangement. The film is a bulk cell with no surfaces, whose plane is held at this strain from the same composition's stress-free wurtzite phase (positive is tensile). Its height is free. Values in r²SCAN, PBEsol and LDA are each relaxed again in that functional, on its own lattice. Gaps are between the last filled and the first empty level on four k-points that include Γ, after a search for lower electronic states, and HSE06's are on the r²SCAN+rVV10 structures. Optical permittivities and Born charges are by perturbation theory, on k-points that our DFT code refines. The ions' harmonic response, the stiffness and the Berry phases are by finite differences on a shifted 2×2×2 k-mesh.", "definitions": "Permittivities are relative and at fixed strain, stiffnesses are at fixed field, and piezoelectric constants are the proper ones. All are those of one domain, with no part from moving walls, hopping defects or a change of phase. Axis 3 is c, from a cation to the anion that it bonds along c, and the tensors are averaged about it. d33f = e33/C33 and e31f = e31 − e33·C13/C33 are a clamped film's, kt² = e33²/(e33² + ε₀·ε33·C33), and the sound speed is the longitudinal one at open circuit. Stiffnesses are the slopes of the stress in the strained state, and C13 is that of σ3. The effective polar frequency is that at which one vibration with all the Born charges' strength would give the ions' part of the permittivity. The shifts are means along axis 3, for a field or a strain along it, and linearity is tested only there. Coordinations are Hoppe's effective ones.", "known_errors": ["Mean errors of r²SCAN+rVV10 against measurements at room temperature, with marks that were set beforehand: undoped wurtzites' stiffness, 5% on 15 values (mark 10%); undoped wurtzites' piezoelectric constants, 17% on 6 values (mark 20%); undoped wurtzites' static permittivity, 8% on 5 values (mark 15%); d33 in wurtzite alloys other than AlScN, 57% on 4 values (mark 30%), which misses; their gain in d33, 37% on 6 changes with doping (mark 50%); wurtzites' optical permittivity, 12% on 11 values (mark 10%) and 37% on 5 changes with doping (mark 50%), which misses.", "For ZnO and its alloys alone, the sizes were off by these amounts: static permittivity +12 to +18% (2 values); constants e +9 to +43% (3 values); constants d +71 to +122% (2 values); stiffness −19 to +14% (5 values); optical permittivity +13 to +20% (7 values).", "Most alloys' measured values are films' or resonators', and laboratories differ by up to about half, so that error may not all be the method's. Strained films, GaN's piezoelectric constants and hosts other than AlN, GaN and ZnO weren't checked against measurements.", "Against denser k-meshes, in three alloys, the semilocal permittivities, stiffnesses and e33 moved by 0.2% at most, and the shears' e by under 2%.", "In 8 polar cells VASP, along our DFT code's patterns of shifts, differed on average by 12.6% in the ions' part of ε33, 1.2% in e33 and 0.3% in C33.", "In 12 nitride alloys, the standard deviation between two or three quasi-random arrangements was 0 to 8% in e33, 1 to 12% in d33f and 0 to 5% in ε33."], "phases": {"wurtzite": {"static_permittivity_33": {"r²SCAN+rVV10": 8.89, "r²SCAN": 9.01, "PBEsol": 9.95, "LDA": 9.32}, "static_permittivity_11": {"r²SCAN+rVV10": 8.26, "r²SCAN": 8.3, "PBEsol": 9.23, "LDA": 8.74}, "optical_permittivity_33": {"r²SCAN+rVV10": 4.37, "r²SCAN": 4.32, "PBEsol": 5.05, "LDA": 4.9}, "optical_permittivity_11": {"r²SCAN+rVV10": 4.18, "r²SCAN": 4.13, "PBEsol": 4.85, "LDA": 4.7}, "e33_C_per_m2": {"r²SCAN+rVV10": 1.02, "r²SCAN": 0.96, "PBEsol": 0.92, "LDA": 1.0}, "e31_C_per_m2": {"r²SCAN+rVV10": -0.8, "r²SCAN": -0.79, "PBEsol": -0.8, "LDA": -0.82}, "e15_C_per_m2": {"r²SCAN+rVV10": -0.66, "r²SCAN": -0.62, "PBEsol": -0.61, "LDA": -0.65}, "d33f_pm_per_V": {"r²SCAN+rVV10": 4.02, "r²SCAN": 3.84, "PBEsol": 3.73, "LDA": 3.68}, "e31f_C_per_m2": {"r²SCAN+rVV10": -1.32, "r²SCAN": -1.26, "PBEsol": -1.24, "LDA": -1.31}, "thickness_coupling_kt2_percent": {"r²SCAN+rVV10": 5.0, "r²SCAN": 4.4, "PBEsol": 3.8, "LDA": 4.3}, "C33_GPa": {"r²SCAN+rVV10": 254, "r²SCAN": 251, "PBEsol": 248, "LDA": 272}, "C11_GPa": {"r²SCAN+rVV10": 199, "r²SCAN": 199, "PBEsol": 192, "LDA": 208}, "C12_GPa": {"r²SCAN+rVV10": 134, "r²SCAN": 131, "PBEsol": 127, "LDA": 140}, "C13_GPa": {"r²SCAN+rVV10": 127, "r²SCAN": 122, "PBEsol": 119, "LDA": 134}, "C44_GPa": {"r²SCAN+rVV10": 26, "r²SCAN": 28, "PBEsol": 27, "LDA": 28}, "sound_speed_along_c_km_per_s": {"r²SCAN+rVV10": 6.9, "r²SCAN": 6.87, "PBEsol": 6.79, "LDA": 7.0}, "gap_eV": {"r²SCAN+rVV10": 1.41, "r²SCAN": 1.45, "PBEsol": 0.92, "LDA": 1.01, "HSE06": 2.74}, "lattice_constants_A": {"r²SCAN+rVV10": [3.173, 5.387], "r²SCAN": [3.183, 5.398], "PBEsol": [3.174, 5.401], "LDA": [3.134, 5.34]}, "what_explains_them_in_r²SCAN+rVV10": {"c_over_a": 1.698, "mean_u": 0.3665, "least_and_most_buckling_of_a_column_A": [0.6, 0.76], "volume_per_cation_site_A3": 23.48, "density_g_per_cm3": 5.605, "by_element": {"Zn": {"coordination": 4.0, "bond_A": 1.954, "bader_charge_e": 1.28, "born_charge_11_33_e": [2.03, 2.15], "shift_against_O_pm_per_MV_per_cm": 0.27, "shift_against_O_pm_per_percent_of_strain": 0.98}, "Ca": {"coordination": 4.0, "bond_A": 2.177, "bader_charge_e": 1.53, "born_charge_11_33_e": [2.32, 2.33], "shift_against_O_pm_per_MV_per_cm": 0.29, "shift_against_O_pm_per_percent_of_strain": 3.07}, "O": {"coordination": 3.9, "bond_A": 1.962, "bader_charge_e": -1.3, "born_charge_11_33_e": [-2.05, -2.17]}}, "mean_stress_in_the_plane_GPa": -5.9, "effective_polar_frequency_11_33_per_cm": [413, 415], "ions'_part_of_the_permittivity_33": {"linear": 4.52, "between fields of ±1 MV/cm": 4.52}, "with_the_ions_clamped": {"e33_C_per_m2": -0.71, "C33_GPa": 338}, "ions'_part_of_e33_C_per_m2": {"linear": 1.73, "between strains of ±0.5%": 1.73}}}}, "changes": {"from": "ZnO with Ca on 8.33% of the cation sites, as a (0001) film at 0% biaxial strain", "the wurtzite phase's static permittivity along c": {"r²SCAN+rVV10": -0.77, "r²SCAN": -0.77, "PBEsol": -0.76, "LDA": -0.72, "methods_agree_on_the_sign": "yes"}, "the wurtzite phase's e33, in C/m²": {"r²SCAN+rVV10": -0.48, "r²SCAN": -0.47, "PBEsol": -0.46, "LDA": -0.47, "methods_agree_on_the_sign": "yes"}, "the wurtzite phase's d33 with its plane clamped, in pm/V": {"r²SCAN+rVV10": -4.1, "r²SCAN": -3.9, "PBEsol": -3.8, "LDA": -3.67, "methods_agree_on_the_sign": "yes"}, "the wurtzite phase's thickness coupling kt², in %": {"r²SCAN+rVV10": -7.5, "r²SCAN": -7.0, "PBEsol": -6.1, "LDA": -6.5, "methods_agree_on_the_sign": "yes"}, "the wurtzite phase's C33, in GPa": {"r²SCAN+rVV10": 69, "r²SCAN": 66, "PBEsol": 64, "LDA": 72, "methods_agree_on_the_sign": "yes"}}, "r²SCAN+rVV10_structure_of_the_wurtzite_phase": {"cell_A": [[9.519, 0.0, 0.0], [0.0, 10.992, 0.0], [0.0, 0.0, 10.773]], "fractional_positions": {"Zn": "0.9984 0.0032 0.9991; 0.1647 0.2505 0.9974; 0.0018 0.1690 0.2511; 0.1602 0.4166 0.2458; 0.9948 0.9987 0.4986; 0.1600 0.2516 0.5006; 0.9998 0.1668 0.7480; 0.1641 0.4168 0.7551; 0.9974 0.5011 0.9991; 0.1639 0.7496 0.9991; 0.0011 0.6675 0.2486; 0.1624 0.9170 0.2434; 0.9935 0.4987 0.5007; 0.1590 0.7532 0.4971; 0.0023 0.6640 0.7486; 0.1602 0.9138 0.7557; 0.3316 0.0008 0.9994; 0.5010 0.2449 0.0073; 0.3282 0.1711 0.2473; 0.5052 0.4112 0.2436; 0.5062 0.2473 0.4926; 0.3300 0.1622 0.7527; 0.3286 0.5036 0.0129; 0.4984 0.7506 0.9924; 0.3298 0.6764 0.2475; 0.4992 0.9219 0.2408; 0.5031 0.7544 0.5084; 0.3278 0.6692 0.7527; 0.5022 0.9163 0.7561; 0.6687 0.0025 0.9985; 0.8325 0.2494 0.9988; 0.6712 0.1642 0.2505; 0.8367 0.4118 0.2502; 0.6742 0.9952 0.4973; 0.8333 0.2479 0.4997; 0.6675 0.1586 0.7454; 0.8396 0.4137 0.7509; 0.6712 0.5017 0.0038; 0.8357 0.7526 0.9944; 0.8391 0.9209 0.2467; 0.6749 0.4947 0.5059; 0.8380 0.7500 0.5068; 0.6706 0.6682 0.7479; 0.8362 0.9179 0.7498", "Ca": "0.3360 0.9999 0.4999; 0.5020 0.4076 0.7642; 0.3324 0.5023 0.4890; 0.6655 0.6736 0.2586", "O": "0.0009 0.0064 0.1796; 0.1639 0.2523 0.1785; 0.9982 0.1638 0.4331; 0.1454 0.4101 0.4249; 0.0008 0.0012 0.6811; 0.1673 0.2506 0.6840; 0.9991 0.1682 0.9297; 0.1667 0.4186 0.9377; 0.9966 0.5022 0.1805; 0.1629 0.7510 0.1796; 0.9975 0.6633 0.4316; 0.1501 0.9134 0.4234; 0.0014 0.4985 0.6824; 0.1640 0.7517 0.6800; 0.0001 0.6657 0.9299; 0.1640 0.9169 0.9372; 0.3294 0.0042 0.1834; 0.5022 0.2429 0.1872; 0.3298 0.1847 0.4268; 0.5212 0.4100 0.4262; 0.3301 0.9940 0.7033; 0.4980 0.2287 0.6730; 0.3334 0.1689 0.9348; 0.4972 0.4168 0.9662; 0.3332 0.5030 0.1981; 0.4857 0.7594 0.1710; 0.3344 0.6912 0.4281; 0.5196 0.9092 0.4210; 0.3231 0.5048 0.6917; 0.4983 0.7498 0.6903; 0.3301 0.6655 0.9349; 0.5010 0.9202 0.9367; 0.6705 0.0002 0.1797; 0.8350 0.2474 0.1807; 0.6717 0.1604 0.4319; 0.8343 0.4118 0.4316; 0.6676 0.9930 0.6799; 0.8317 0.2480 0.6825; 0.6655 0.1686 0.9285; 0.8332 0.4154 0.9324; 0.6725 0.4910 0.1826; 0.8481 0.7592 0.1742; 0.6683 0.6644 0.4614; 0.8357 0.9108 0.4289; 0.6805 0.5028 0.6856; 0.8384 0.7520 0.6878; 0.6676 0.6667 0.9327; 0.8337 0.9199 0.9307"}}, "run_times": ["one phase's search with PET-MAD, and its r²SCAN+rVV10 relaxations in our DFT code, 2 runs (96 atoms): 113 to 169 s each on 4 vCPUs (AMD EPYC).", "one phase's r²SCAN+rVV10 relaxations in our DFT code as a clamped film, with starts and steps from PET-MAD (96 atoms): 90 s on 8 vCPUs (AMD EPYC).", "r²SCAN+rVV10 relaxations and responses to fields and strains, for 1 phase, in our DFT code (96 atoms): 110 s on one H100.", "the phases relaxed again in r²SCAN, in our DFT code, with steps from PET-MAD (96 atoms): 74 s on 8 vCPUs (AMD EPYC).", "r²SCAN relaxations and responses to fields and strains, for 1 phase, in our DFT code (96 atoms): 74 s on one H100.", "the phases relaxed again in PBEsol, in our DFT code, with steps from PET-MAD (96 atoms): 61 s on 8 vCPUs (AMD EPYC).", "PBEsol relaxations and responses to fields and strains, for 1 phase, in our DFT code (96 atoms): 66 s on one H100.", "the phases relaxed again in LDA, in our DFT code, with steps from PET-MAD (96 atoms): 89 s on 8 vCPUs (Intel Xeon).", "LDA relaxations and responses to fields and strains, for 1 phase, in our DFT code (96 atoms): 59 s on one H100.", "HSE06 single points in our DFT code, with a search for lower electronic states (96 atoms): 12 s on one H100."]}